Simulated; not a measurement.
{"material": "amorphous SiO₂/largely crystalline HfO₂ with an oxide layer of 75% Al and 25% Pb", "family": "dipole layers between amorphous silica and largely crystalline hafnia", "design": {"dopant": "Pb", "codopant": "Al", "share": 75}, "added_cations_1e14_per_cm2": {"Al": 5.44, "Pb": 1.81}, "method": "Learned potentials made this structure. NEP89 quenched the two films, and PET-MAD relaxed them, and then, with every mass set to 25 u, melted the middle of the stack at 5000 K, held it at 3200 K for 4.5 ps, cooled it to 1400 K in 9 ps and then to 100 K, and relaxed it. r²SCAN at 500 eV (PAW, Γ point, dipole correction) then relaxed it for up to 12 steps, towards 0.12 eV/Å. Atoms tagged 0 stayed where the potentials put them, and those tagged 2 moved as one body. The undoped stacks' and crystalline oxides' values were calculated beforehand in the DFT code, with the same PAW files. A threshold shift is the vacuum step of a blank, which is the same stack with a layer of HfO₂, less this stack's.", "check_against_measurements": "This method missed its check: for six elements, differences between mean shifts were 0.32 V off, where 0.25 was allowed and predicting no change gives 0.44. That supports a large change's direction, and not its size. The other quantities are unchecked. Measured with Al alone, in other stacks: +40 mV for each 10¹⁴/cm² (Suarez-Segovia et al., IEEE Electron Device Letters), and +0.12 V for 0.56 nm of its oxide (Zheng et al., IEEE Transactions on Electron Devices, 2022). No measured shift was compared for Pb.", "limits": "There is no silicon channel, gate metal or fixed charge, and the layer was put at the interface by hand. The potentials have no explicit long-range electrostatics. PET-MAD's energies favour large dipoles more than r²SCAN's do, so it probably exaggerates differences between layers. The slab's free faces can set its gap. The melt's height is fixed by an assumed volume for each oxide, which the added thickness mostly repeats.", "note": "This is one small glass. Its step scatters from glass to glass by 0.6 to 1.2 V, depending on the layer, so only the mean of many is a prediction. A state's shares are as the DFT code divides it among the atoms, and another division would give other shares.", "zero_of_the_shifts": "The blank only adds HfO₂ to HfO₂, which should shift nothing, yet its vacuum step lies 0.26 ± 0.05 V from that of the stack with no layer, for an unknown cause. So the zero of these shifts is unsure by about that much, and those from the blank were mostly more negative than the measured ones. This layer's mean shift is negative from the blank and positive from the stack with no layer, so the calculation doesn't show which way it moves a threshold.", "threshold_shift_of_all_cells_V": {"mean": -0.208, "standard_error": 0.081, "cells": 128, "mean_from_the_stack_with_no_layer": 0.057}, "r2SCAN": {"vacuum_step_hafnia_less_silica_eV": -1.398, "slab_gap_eV": 3.79, "highest_filled_state_shares": {"Si": 0.01, "O": 0.93, "Hf": 0.04, "Al": 0.02, "Pb": 0.0}, "lowest_empty_state_shares": {"Si": 0.02, "O": 0.36, "Hf": 0.0, "Al": 0.01, "Pb": 0.61}, "threshold_shift_V": -0.514, "largest_force_left_eV_per_angstrom": 0.089, "dopants": {"Al": {"effective_coordination_number": 4.04, "oxygen_bond_angstrom": 1.776, "share_of_its_oxygens_on_Si": 0.63, "share_of_its_oxygens_on_Hf": 0.42}, "Pb": {"effective_coordination_number": 3.35, "oxygen_bond_angstrom": 2.349, "share_of_its_oxygens_on_Si": 0.78, "share_of_its_oxygens_on_Hf": 0.44}}, "Si_O_Si_bridges": 38, "oxygens_on_one_Si": 20, "O_O_bonds": 0}, "structure_from_the_learned_potentials": {"cell_angstrom": [10.5, 10.5, 29.0], "elements": "Si Si O O O O Si Si O Si Si Si O O Si O O O O O Si Si Si O Si Si O O Si Si O Si O O O O O Si Si O O O O O O O O O O O Si O Si O O O Si O O O Si O O O O O O O O Si Si O O O O O O O O Hf Hf O Hf Hf O O Hf O O Hf Hf O O O Hf O O O O O O O Hf O O Hf Hf Hf Hf O O Hf Hf O O O Hf Hf O O O O O O Hf O O Hf Hf O O O O Hf O O Hf O O O Hf O Hf O Al O O O O O Al O O Pb Al O Al Al O O O Al Pb", "tags": "0101000101110111110101010110000011101111000110111011010110100001100110101222221122222221122112121212111111122221122122211121221212122111112211111111111111111111111", "positions_angstrom": [[0.085, 1.847, 6.394], [0.952, 8.04, 9.394], [5.733, 1.923, 9.057], [0.342, 2.422, 12.831], [9.48, 2.924, 5.763], [9.494, 8.159, 6.334], [8.336, 3.964, 6.39], [9.881, 2.701, 18.749], [6.788, 7.422, 6.104], [0.198, 0.909, 13.567], [6.759, 2.079, 10.242], [5.687, 8.992, 13.504], [6.843, 3.628, 5.815], [3.61, 3.286, 9.948], [5.777, 7.255, 10.816], [3.286, 9.182, 16.209], [5.716, 8.246, 12.043], [9.766, 9.0, 16.16], [8.656, 5.58, 6.286], [8.31, 1.997, 12.42], [0.212, 9.227, 6.685], [9.555, 2.957, 11.94], [4.4, 2.756, 8.662], [10.249, 0.091, 12.223], [8.275, 7.118, 6.766], [8.679, 7.44, 9.873], [10.253, 6.901, 9.614], [4.267, 8.167, 5.323], [3.259, 9.254, 6.073], [3.869, 7.798, 8.441], [1.657, 8.867, 5.962], [5.261, 3.991, 6.076], [4.604, 4.009, 12.838], [7.345, 6.834, 10.586], [10.189, 8.175, 13.076], [4.216, 2.88, 5.451], [4.962, 5.79, 10.962], [6.94, 1.163, 12.851], [10.241, 9.059, 11.755], [9.579, 0.98, 14.72], [1.594, 2.156, 5.845], [10.28, 0.24, 6.198], [2.362, 7.375, 8.869], [4.932, 7.979, 9.638], [1.856, 7.912, 14.901], [8.092, 7.309, 8.386], [8.197, 1.729, 9.563], [1.582, 0.317, 14.146], [6.581, 3.6, 10.878], [3.715, 9.208, 7.644], [5.784, 4.638, 11.827], [8.982, 8.804, 10.716], [5.203, 6.975, 6.002], [6.73, 5.47, 12.765], [8.313, 3.641, 7.971], [8.013, 7.682, 18.08], [2.836, 7.591, 16.202], [0.012, 2.103, 7.996], [9.23, 4.463, 12.449], [4.516, 6.73, 7.442], [3.172, 1.799, 6.122], [5.078, 5.465, 5.376], [3.427, 1.845, 7.733], [9.145, 4.018, 15.13], [9.949, 3.222, 10.342], [3.462, 0.288, 5.566], [4.916, 3.97, 7.689], [6.886, 10.149, 13.418], [6.242, 1.072, 11.394], [9.313, 2.744, 8.864], [9.462, 5.062, 13.921], [0.502, 9.185, 8.304], [3.123, 2.595, 19.992], [4.402, 4.287, 21.864], [1.925, 2.531, 23.622], [4.734, 6.036, 23.676], [9.984, 2.529, 23.677], [1.926, 6.034, 23.623], [5.708, 1.279, 17.762], [6.839, 4.467, 19.478], [3.291, 9.533, 22.149], [7.174, 9.535, 23.621], [5.879, 7.782, 23.251], [0.628, 4.278, 23.252], [4.402, 0.784, 21.865], [1.874, 7.784, 21.663], [0.627, 7.78, 23.25], [5.733, 6.134, 19.705], [9.998, 2.116, 17.269], [0.63, 0.779, 23.252], [8.542, 9.532, 22.149], [8.508, 2.559, 19.662], [0.585, 5.939, 19.928], [9.654, 0.781, 21.864], [4.314, 2.705, 18.256], [7.124, 7.78, 21.663], [0.631, 2.388, 19.747], [1.925, 9.532, 23.622], [0.409, 10.417, 18.72], [7.176, 6.035, 23.623], [6.119, 2.04, 13.974], [5.726, 9.823, 19.423], [9.522, 6.143, 18.464], [7.427, 2.346, 16.131], [6.353, 4.793, 15.208], [1.707, 7.666, 19.623], [1.662, 4.278, 19.617], [3.291, 6.036, 22.149], [5.877, 0.782, 23.251], [4.733, 9.532, 23.676], [7.172, 2.532, 23.621], [4.706, 9.898, 17.536], [9.337, 9.363, 18.068], [9.985, 6.03, 23.674], [1.874, 4.283, 21.666], [2.809, 9.428, 20.007], [8.541, 2.53, 22.15], [8.542, 6.03, 22.149], [4.731, 2.536, 23.677], [3.232, 0.873, 17.975], [3.091, 6.045, 19.949], [10.444, 6.233, 16.614], [9.652, 4.278, 21.865], [10.411, 4.223, 18.415], [3.292, 2.535, 22.149], [7.124, 0.782, 21.665], [7.975, 4.753, 17.746], [5.876, 4.284, 23.252], [4.227, 6.034, 18.15], [7.122, 4.284, 21.666], [8.564, 6.384, 14.386], [1.874, 0.785, 21.664], [9.653, 7.781, 21.862], [6.667, 7.962, 19.509], [8.21, 9.608, 19.976], [5.102, 7.9, 18.014], [6.998, 0.883, 19.394], [2.827, 4.282, 17.978], [4.403, 7.784, 21.862], [9.984, 9.53, 23.676], [1.946, 0.72, 19.519], [8.284, 5.906, 20.08], [10.297, 7.544, 14.97], [4.568, 2.711, 15.883], [6.786, 6.288, 14.276], [5.4, 4.406, 17.944], [5.87, 2.648, 19.753], [6.08, 7.813, 14.534], [2.365, 7.348, 17.747], [4.173, 9.546, 13.61], [5.89, 1.472, 15.866], [0.473, 5.585, 14.087], [3.805, 6.332, 16.07], [2.662, 4.502, 11.365], [7.69, 4.075, 16.157], [8.107, 0.408, 17.655], [8.85, 1.311, 16.247], [5.231, 3.558, 14.475], [10.404, 7.931, 18.938], [5.638, 10.262, 15.864], [1.093, 8.746, 10.847], [2.73, 9.595, 14.517], [0.974, 4.242, 16.002]]}, "structure_after_r2SCAN": {"cell_angstrom": [10.5, 10.5, 29.0], "elements": "Si Si O O O O Si Si O Si Si Si O O Si O O O O O Si Si Si O Si Si O O Si Si O Si O O O O O Si Si O O O O O O O O O O O Si O Si O O O Si O O O Si O O O O O O O O Si Si O O O O O O O O Hf Hf O Hf Hf O O Hf O O Hf Hf O O O Hf O O O O O O O Hf O O Hf Hf Hf Hf O O Hf Hf O O O Hf Hf O O O O O O Hf O O Hf Hf O O O O Hf O O Hf O O O Hf O Hf O Al O O O O O Al O O Pb Al O Al Al O O O Al Pb", "tags": "0101000101110111110101010110000011101111000110111011010110100001100110101222221122222221122112121212111111122221122122211121221212122111112211111111111111111111111", "positions_angstrom": [[0.085, 1.847, 6.394], [0.967, 8.023, 9.357], [5.733, 1.923, 9.057], [0.793, 2.347, 12.617], [9.48, 2.924, 5.763], [9.494, 8.159, 6.334], [8.336, 3.964, 6.39], [10.746, 2.744, 18.715], [6.788, 7.422, 6.104], [0.689, 0.868, 13.442], [6.804, 2.13, 10.21], [6.219, 9.014, 13.422], [6.843, 3.628, 5.815], [3.652, 3.305, 9.963], [5.869, 7.256, 10.812], [3.959, 9.237, 16.228], [5.96, 8.341, 11.953], [10.593, 9.028, 16.127], [8.656, 5.58, 6.286], [8.69, 2.017, 12.354], [0.212, 9.227, 6.685], [9.927, 2.947, 11.876], [4.4, 2.756, 8.662], [10.509, 0.037, 12.215], [8.275, 7.118, 6.766], [8.737, 7.417, 9.863], [10.285, 6.877, 9.557], [4.267, 8.167, 5.323], [3.259, 9.254, 6.073], [3.869, 7.798, 8.441], [1.657, 8.867, 5.962], [5.261, 3.991, 6.076], [5.081, 3.968, 13.007], [7.41, 6.774, 10.544], [10.571, 8.138, 13.092], [4.216, 2.88, 5.451], [5.133, 5.805, 11.192], [7.358, 1.178, 12.8], [10.427, 9.004, 11.768], [10.199, 1.024, 14.689], [1.594, 2.156, 5.845], [10.28, 0.24, 6.198], [2.362, 7.375, 8.869], [4.912, 7.897, 9.672], [2.564, 7.916, 14.878], [8.092, 7.309, 8.386], [8.228, 1.716, 9.543], [2.108, 0.254, 13.939], [6.736, 3.671, 10.793], [3.715, 9.208, 7.644], [6.115, 4.671, 11.904], [9.095, 8.705, 10.823], [5.203, 6.975, 6.002], [7.212, 5.419, 12.744], [8.313, 3.641, 7.971], [8.873, 7.719, 18.054], [3.598, 7.62, 16.161], [0.012, 2.103, 7.996], [9.762, 4.445, 12.477], [4.516, 6.73, 7.442], [3.172, 1.799, 6.122], [5.078, 5.465, 5.376], [3.427, 1.845, 7.733], [9.902, 4.0, 15.15], [10.052, 3.244, 10.265], [3.462, 0.288, 5.566], [4.916, 3.97, 7.689], [7.432, 10.134, 13.249], [6.43, 1.2, 11.474], [9.313, 2.744, 8.864], [10.121, 5.041, 13.92], [0.502, 9.185, 8.304], [3.998, 2.642, 19.974], [5.316, 4.326, 21.832], [2.84, 2.571, 23.589], [5.649, 6.076, 23.643], [10.898, 2.568, 23.644], [2.84, 6.073, 23.59], [6.525, 1.26, 17.782], [7.708, 4.501, 19.462], [4.206, 9.573, 22.116], [8.089, 9.574, 23.588], [6.794, 7.822, 23.218], [1.542, 4.318, 23.219], [5.316, 0.824, 21.832], [2.788, 7.823, 21.631], [1.541, 7.819, 23.218], [6.597, 6.17, 19.671], [10.824, 2.184, 17.217], [1.544, 0.819, 23.219], [9.457, 9.572, 22.116], [9.393, 2.598, 19.644], [1.457, 5.984, 19.904], [10.568, 0.82, 21.831], [5.177, 2.74, 18.238], [8.039, 7.819, 21.631], [1.509, 2.426, 19.693], [2.84, 9.571, 23.589], [1.278, 10.466, 18.673], [8.09, 6.074, 23.591], [6.709, 2.009, 14.055], [6.59, 9.831, 19.415], [10.385, 6.186, 18.449], [8.16, 2.393, 16.156], [7.061, 4.784, 15.213], [2.578, 7.704, 19.596], [2.54, 4.322, 19.59], [4.205, 6.075, 22.117], [6.791, 0.822, 23.219], [5.648, 9.572, 23.643], [8.086, 2.571, 23.588], [5.485, 9.899, 17.542], [10.202, 9.408, 18.04], [10.899, 6.07, 23.641], [2.789, 4.322, 21.633], [3.697, 9.461, 19.95], [9.455, 2.569, 22.117], [9.456, 6.07, 22.116], [5.646, 2.575, 23.644], [4.056, 0.927, 17.952], [3.969, 6.091, 19.913], [11.226, 6.246, 16.56], [10.566, 4.318, 21.832], [11.28, 4.268, 18.395], [4.206, 2.574, 22.116], [8.038, 0.821, 21.632], [8.827, 4.789, 17.728], [6.791, 4.323, 23.22], [5.084, 6.067, 18.095], [8.036, 4.324, 21.633], [9.195, 6.324, 14.423], [2.789, 0.824, 21.632], [10.567, 7.821, 21.829], [7.54, 7.986, 19.488], [9.096, 9.636, 19.946], [5.945, 7.922, 17.988], [7.85, 0.904, 19.379], [3.683, 4.321, 17.945], [5.317, 7.824, 21.83], [10.898, 9.57, 23.643], [2.808, 0.758, 19.492], [9.153, 5.952, 20.054], [10.988, 7.544, 14.939], [5.317, 2.71, 15.997], [7.42, 6.269, 14.226], [6.268, 4.44, 17.923], [6.757, 2.682, 19.734], [6.721, 7.813, 14.367], [3.182, 7.312, 17.714], [4.781, 9.679, 13.702], [6.652, 1.464, 15.897], [1.132, 5.586, 13.988], [4.622, 6.401, 16.0], [2.946, 4.395, 11.618], [8.427, 4.121, 16.161], [8.96, 0.46, 17.651], [9.611, 1.401, 16.248], [5.885, 3.557, 14.556], [11.279, 7.973, 18.892], [6.422, 10.246, 15.888], [1.207, 8.705, 10.792], [3.303, 9.647, 14.532], [1.723, 4.269, 15.982]]}, "run_times": ["melt and quench of 2 cells with the learned potential PET-MAD, 64 runs (163 atoms): 2,264 to 5,360 s each on 4 vCPUs (AMD EPYC, Intel Xeon).", "r²SCAN relaxation, 128 runs (163 atoms): 98 to 851 s each on 16 vCPUs (AMD EPYC, Intel Xeon).", "HSE06 single point, 4 runs (163 atoms): 408 to 839 s each on 16 vCPUs (AMD EPYC, Intel Xeon)."]}